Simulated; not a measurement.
{"formula": "C5H6BrNO4S", "space_group": "P2_1/c", "property": "band gap", "method": {"name": "HSE06, without phonons or spin–orbit coupling, but for the values that name the coupling", "program": "dft", "known_error": "In our tests on crystals of molecules or rare-gas atoms, HSE06's gap was 2 to 4.6 eV narrower than our G₀W₀'s and 3.8 narrower than one measured band gap, though 0.3 above one edge of absorption."}, "notes": ["HSE06's band edges were sought on its k-mesh, at points where the ground state's bands lie at or near their edges, and where its own levels pointed to a narrower gap. So a place that symmetry doesn't fix is usually taken from those bands, and is only rough.", "Coordinates of k are in the reciprocal axes of the conventional cell."], "structure": {"cell": {"a": 4.971, "b": 17.816, "c": 9.99, "beta": 114.61}, "sites": [["C", "4e", 0.0188, 0.1, 0.2484], ["C", "4e", 0.0279, 0.2185, 0.3842], ["C", "4e", 0.1467, 0.0281, 0.229], ["C", "4e", 0.1523, 0.1393, 0.3953], ["C", "4e", 0.2059, 0.6376, 0.3528], ["H", "4e", 0.008, 0.0015, 0.1249], ["H", "4e", 0.0419, 0.7323, 0.0288], ["H", "4e", 0.1771, 0.5108, 0.8188], ["H", "4e", 0.1878, 0.2409, 0.8801], ["H", "4e", 0.3666, 0.0385, 0.2324], ["H", "4e", 0.3927, 0.1398, 0.4421], ["O", "4e", 0.1781, 0.5733, 0.0335], ["O", "4e", 0.2529, 0.7152, 0.8774], ["O", "4e", 0.2729, 0.0865, 0.6291], ["O", "4e", 0.4371, 0.2185, 0.2233], ["N", "4e", 0.0764, 0.0953, 0.5069], ["S", "4e", 0.2853, 0.7236, 0.2903], ["Br", "4e", 0.4315, 0.6124, 0.5492]], "relaxed_in": "r²SCAN+rVV10", "starting_structure": "a measured one from the Crystallography Open Database"}, "values": {"band_gap_eV": 4.31, "gap_type": "indirect, but nearly direct", "valence_top_at": "near k = (0.47, 0.05, −0.15)", "conduction_bottom_at": "zone-boundary point k = (0.5, 0, −0.5)", "least_direct_gap_eV": 4.32, "least_direct_gap_at": "near k = (0.5, 0, −0.38)", "band_gap_with_spin_orbit_eV": 4.3}, "ground_state": {"method": "r²SCAN+rVV10", "program": "dft", "energy_above_hull_meV_per_atom": 467, "band_gap_eV": 3.15, "magnetic_order": "none"}, "notes_on_the_results": {"notes": ["At their nearest, the two edges' k-points lie 0.23 Å⁻¹ apart.", "The gap with spin–orbit coupling is HSE06's, less the 0.01 eV that the coupling takes from the gap in r²SCAN on this structure.", "The remaining notes are on the crystal's structure and ground state.", "Its volume ends 5% smaller than in the measured structure from which it began. The calculation leaves out thermal and zero-point expansion."]}, "run_times": {"this_property": ["HSE06 single point with band energies (72 atoms, 8 k-points, bands at 6 k-points): 45 s on 32 vCPUs (Intel Xeon).", "r²SCAN single point, 2 runs (72 atoms): 16 s (12 k-points) and 36 s (56 k-points) on 16 vCPUs (Intel Xeon).", "r²SCAN single point with band energies, 3 runs (72 atoms, 12 k-points): from 34 s (bands at 27 k-points) to 41 s (bands at 39 k-points) on 16 vCPUs (Intel Xeon), summing to 1.9 min.", "r²SCAN+SOC single point with band energies (72 atoms, 12 k-points, with a search for the band edges over many further k-points): 60 s on 16 vCPUs (Intel Xeon).", "Together these used 84 vCPU-minutes.", "Of these, the runs added for a study of the band edges with spin–orbit coupling (methods run: r²SCAN, r²SCAN+SOC) used 60 vCPU-minutes.", "A calculation may also rest on runs that weren't added for it."]}}